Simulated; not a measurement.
{"formula": "Bi4Ti3O12", "space_group": "Aea2", "property": "Bader charges", "method": {"name": "r²SCAN, with Bader's analysis of the density", "program": "our DFT code", "known_error": "In our tests on over 100 crystals, our DFT code's and VASP's mean charges of an element differed by 0.01 e in the median, and by about 0.3 e at most, in perchlorates, where our DFT code's match a calculation with all the electrons."}, "notes": ["Sites are numbered by element in the order of the structure's list, and are given only where an element's atoms differ by 0.05 e or more.", "A Bader charge is not an oxidation state: in a salt it's usually smaller, and in an alloy it also counts how the atoms share the space.", "Our own script averages the atoms' charges, and gives any maximum of the density on a bond between two like atoms of a non-metal or metalloid to those atoms.", "The values leave out spin–orbit coupling.", "The remaining notes are on the crystal's structure and ground state.", "A crystal with this formula and space group has been made, but this one began from another, predicted structure, and needn't have the same arrangement of atoms.", "With spin–orbit coupling a gap in r²SCAN is usually too narrow, so it needn't be nearer the real one than the gap without."], "caution": "The crystal's structure or ground state is in some doubt; see the notes after the results.", "structure": {"cell": {"a": 33.117, "b": 5.445, "c": 5.529}, "sites": [["Bi", "8b", 0.0666, 0.0444, 0], ["Bi", "8b", 0.2118, 0.0064, -0.0339], ["Ti", "4a", 0, 0, 0.5583], ["Ti", "8b", 0.1282, 0.0225, 0.5563], ["O", "8b", 0.0044, 0.2405, 0.8502], ["O", "8b", 0.059, 0.4882, 0.1071], ["O", "8b", 0.1158, 0.2561, 0.834], ["O", "8b", 0.1177, 0.2716, 0.3357], ["O", "8b", 0.1814, 0.018, 0.5746], ["O", "8b", 0.2501, 0.2591, 0.7593]], "relaxed_in": "r²SCAN", "starting_structure": "a calculated one from the Open Quantum Materials Database"}, "values": {"mean_charges_e": {"Bi": 1.98, "Ti": 2.31, "O": -1.24}, "charges_of_unlike_sites_e": {"O1": -1.24, "O2": -1.28, "O3": -1.26, "O4": -1.25, "O5": -1.18, "O6": -1.22}, "mean_basin_volumes_Å3": {"Bi": 18.4, "Ti": 7.0, "O": 12.9}}, "ground_state": {"method": "r²SCAN", "program": "our DFT code", "energy_above_hull_meV_per_atom": 14, "magnetic_order": "none"}, "notes_on_the_results": {"notes": ["The remaining notes are on the crystal's structure and ground state.", "The crystal's relaxation moved far from the starting structure.", "The crystal lies 14 meV per atom above another structure of this formula, one from the Materials Project in space group Pc.", "The ground state's band edges weren't searched for again with spin–orbit coupling, so its gap with that may be too wide.", "Without spin–orbit coupling, a wide gap in r²SCAN of an oxide of Bi is typically within about 10% of the measured edge of absorption."]}, "run_times": {"this_property": ["Our DFT code, r²SCAN single point with Bader charges (38 atoms, 100 k-points): 73 s on 16 vCPUs (Intel Xeon)."]}}